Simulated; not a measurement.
{"formula": "Sr2ZnSbP", "space_group": "P2_1/m", "property": "Seebeck coefficient against doping and temperature", "of": {"carriers": "electrons"}, "method": {"name": "Boltzmann equation at a constant relaxation time, on HSE06's bands with spin–orbit coupling, as our own script fitted them to its levels and r²SCAN's", "program": "The DFT code and BoltzTraP2 26.3.1", "known_error": "In our tests on 16 doped crystals with gaps under 1 eV in r²SCAN, it missed 66 measured coefficients by 20 μV/K in the median, and nine in ten by under 70. Our checks add no k-points between the lines that a note describes, so a value can occasionally be off by several times what they show, above all where many bands cross near an edge, as in a supercell."}, "notes": ["Each mass is that of one parabolic band with as many electrons and the same conductivity or Seebeck coefficient. Those are of the electrons alone, and count the undoped crystal's own among them.", "The values without an axis are for grains of all orientations side by side. In so low a symmetry the axes are the conductivity's principal ones, which are found anew at each doping and temperature.", "While one sign of carrier conducts, the coefficient depends on how the relaxation time changes with energy, and not on its length. The second set of values has scattering in proportion to the density of states, which in doped crystals missed measurements by more, nearly always falling short, and sometimes had the wrong sign.", "The highest power factor is sought among the dopings of 10¹⁷ to 10²¹ per cm³ that give the coefficient the carriers' own sign, and leave the Fermi level within 0.5 eV of the gap.", "Doping only moves the Fermi level in the static crystal's bands, which is crude at 10²¹ per cm³. Phonon drag and polarons are left out, and whether the crystal can be so doped or so heated isn't calculated.", "The remaining notes are on the crystal's structure and ground state.", "Without spin–orbit coupling, a narrow gap in r²SCAN+rVV10 of a compound of Sb, Te, Hg or Tl can be too wide as well as too narrow."], "caution": "Some of these results are doubtful; see the notes after them.", "structure": {"cell": {"a": 7.528, "b": 4.423, "c": 9.309, "beta": 106.76}, "sites": [["Sr", "2e", 0.1894, 0.25, 0.3951], ["Sr", "2e", 0.2263, 0.25, 0.9698], ["Zn", "2e", 0.5143, 0.25, 0.7379], ["Sb", "2e", 0.6901, 0.25, 0.3018], ["P", "2e", 0.8259, 0.25, 0.8234]], "relaxed_in": "r²SCAN+rVV10", "starting_structure": "a calculated one from the Alexandria database"}, "values": {"net_doping_per_cm3": [1e+18, 1e+19, 1e+20, 1e+21], "seebeck_coefficient_microvolt_per_K": {"300 K": [-556, -359, -174, -43], "600 K": [-644, -447, -252, -87], "900 K": [-537, -495, -300, -122]}, "seebeck_coefficient_with_scattering_by_density_of_states_microvolt_per_K": {"300 K": [-500, -304, -124, -7], "600 K": [-586, -389, -196, -46], "900 K": [null, -426, -247, -83]}, "seebeck_coefficient_by_axis_microvolt_per_K": {"best conducting": {"300 K": [-562, -365, -180, -59], "600 K": [-660, -463, -270, -109], "900 K": [-475, -515, -322, -142]}, "second": {"300 K": [-552, -355, -169, -28], "600 K": [-631, -433, -238, -64], "900 K": [-627, -476, -279, -97]}, "third": {"300 K": [-550, -353, -169, -27], "600 K": [-633, -435, -240, -62], "900 K": [-560, -477, -281, -94]}}, "conductivity_over_relaxation_time_1e18_per_ohm_m_s": {"300 K": [0.046, 0.45, 4.4, 30], "600 K": [0.038, 0.38, 3.7, 27], "900 K": [0.037, 0.32, 3.1, 25]}, "conductivity_over_relaxation_time_by_axis_1e18_per_ohm_m_s": {"best conducting": {"300 K": [0.056, 0.56, 5.5, 45], "600 K": [0.051, 0.51, 5.0, 43], "900 K": [0.057, 0.46, 4.6, 41]}, "second": {"300 K": [0.053, 0.53, 5.1, 30], "600 K": [0.042, 0.42, 4.0, 26], "900 K": [0.035, 0.32, 3.1, 22]}, "third": {"300 K": [0.028, 0.27, 2.6, 15], "600 K": [0.022, 0.22, 2.1, 13], "900 K": [0.019, 0.17, 1.6, 11]}}, "undoped_seebeck_coefficient_microvolt_per_K": {"600 K": 378, "900 K": 265}, "undoped_seebeck_coefficient_with_scattering_by_density_of_states_microvolt_per_K": {"600 K": 789, "900 K": 531}, "undoped_seebeck_coefficient_by_axis_microvolt_per_K": {"best conducting": {"600 K": 569, "900 K": 382}, "second": {"600 K": -194, "900 K": -61}, "third": {"600 K": null, "900 K": 45}}, "undoped_conductivity_over_relaxation_time_1e18_per_ohm_m_s": {"600 K": 0.00065, "900 K": 0.026}, "undoped_conductivity_over_relaxation_time_by_axis_1e18_per_ohm_m_s": {"best conducting": {"600 K": 0.0013, "900 K": 0.055}, "second": {"600 K": 0.00033, "900 K": 0.013}, "third": {"600 K": 0.00027, "900 K": 0.01}}, "undoped_carriers_of_each_sign_per_cm3": {"600 K": 4500000000000000.0, "900 K": 2.1e+17}, "fermi_level_above_the_conduction_band_bottom_eV": {"300 K": [-0.1, -0.04, 0.03, 0.18], "600 K": [-0.26, -0.14, -0.02, 0.17], "900 K": [-0.45, -0.27, -0.09, 0.14]}, "conductivity_mass_in_electron_masses": {"300 K": [0.62, 0.62, 0.64, 0.93], "600 K": [0.74, 0.74, 0.76, 1.0], "900 K": [0.89, 0.89, 0.91, 1.1]}, "seebeck_mass_in_electron_masses": {"300 K": [1.6, 1.6, 1.6, 1.5], "600 K": [1.6, 1.6, 1.6, 1.5], "900 K": [1.6, 1.6, 1.6, 1.5]}, "highest_power_factor_over_relaxation_time_1e10_W_per_m_K2_s": {"300 K": 14, "600 K": 29, "900 K": 41}, "doping_at_that_power_factor_per_cm3": {"300 K": 2e+20, "600 K": 3e+20, "900 K": 5e+20}, "seebeck_coefficient_at_that_power_factor_microvolt_per_K": {"300 K": -144, "600 K": -165, "900 K": -171}, "gap_of_these_bands_eV": 0.97}, "ground_state": {"method": "r²SCAN+rVV10", "program": "dft", "energy_above_hull_meV_per_atom": 9, "magnetic_order": "none"}, "notes_on_the_results": {"notes": ["The bands are r²SCAN's, corrected by a fit to HSE06's own levels at 44 k-points. Near the edges the fit misses a point that is left out of it by about 4 meV, on average.", "The bands have a gap of 0.97 eV, against a gap of 0.68 eV in r²SCAN with spin–orbit coupling. HSE06 was made self-consistent on a thin k-mesh, which can widen a narrow gap by about 0.05 eV.", "Within 0.3 eV of their bottom, the conduction bands have minima at a point near k = (0.3, 0.5, −0.19) (2 valleys, shared by 2 bands) and at Γ (one valley, 0.25 eV higher). Here k is in the reciprocal axes of the conventional cell. Valleys with a barrier of under 15 meV between them count as one. Where two bands cross, the interpolation can make the crossing look like a valley.", "The sums count the calculated bands' states within 1.2 eV of the band edges, with BoltzTraP2's limit on the Fermi function's argument (fd._FD_XMAX) set to 60. For the second set, our script finds the mean squared velocity at each energy in bins of 0.005 meV, on up to eight randomly shifted k-meshes.", "BoltzTraP2 interpolated the bands from 2,112 k-points that symmetry leaves distinct, and misses further points near the edges by about 1 meV. The crystal's lattice planes lie up to 8.9 Å apart, so each k-point near a band edge was put on a line of 16 across the zone, at right angles to those planes. As a check, the sums were repeated with lines of half as many, and with a Fourier series that is smoother from one line to the next, each time with other random shifts. That changes the given tables of Seebeck coefficients and conductivities by 5% or less, with a coefficient's size taken as at least 86 μV/K and at most 500. Any that it changes by over 5%, or doesn't give, is null, as is an axis's coefficient wherever its conductivity is. So is any mass or power factor that rests on one, or itself changes by over 10%, or whose best doping isn't settled.", "The undoped crystal's own electrons and holes change the coefficient by 10 μV/K or more up to 10¹⁸ per cm³ at 900 K, and the second set's often at heavier doping and lower temperature too. Those values hang on the gap, and on giving electrons and holes the same relaxation time.", "The undoped values hang on the gap, and the coefficient above all on the assumption that electrons and holes have the same relaxation time. At 600 K they hold only for a perfect crystal, since a real one's defects can outnumber so few carriers. At 300 K so few carriers cross the gap that they aren't given."]}, "run_times": {"this_property": ["r²SCAN single point, 2 runs (10 atoms): 16 s (36 k-points) and 20 s (140 k-points) on 4 vCPUs (AMD EPYC).", "r²SCAN single point with band energies (10 atoms, 72 k-points, bands at 134 k-points): 14 s on 16 vCPUs (AMD EPYC).", "r²SCAN single point with band energies, 2 runs (10 atoms, 72 k-points): 12 s (bands at 16 k-points) and 14 s (bands at 15 k-points) on 4 vCPUs (AMD EPYC).", "r²SCAN+SOC single point with band energies, 8 runs (10 atoms, 72 k-points): from 8 s (bands at 6 k-points) to 71 s (bands at 71 k-points) on 16 vCPUs, summing to 4.3 min.", "Gaussian-process model of a hybrid's correction to the bands, 3 runs: 1 s each on 4 vCPUs (Intel Xeon), summing to 3 s.", "HSE06+SOC single point with band energies, 2 runs (10 atoms, 12 k-points, light settings): 51 s (bands at 17 k-points) and 2.6 min (bands at 21 k-points) on 16 vCPUs.", "r²SCAN+SOC single point with band energies, 13 runs (10 atoms, 72 k-points): from 46 s (bands at 137 k-points) to 3.5 min (bands at 136 k-points) on 16 vCPUs (Intel Xeon), summing to 26 min.", "BoltzTraP2, band interpolation and Boltzmann transport (10 atoms, 8 bands, 2,112 irreducible k-points): 2.1 min on 16 vCPUs (AMD EPYC).", "BoltzTraP2, band interpolation and Boltzmann transport, 2 runs (10 atoms, 8 bands): 77 s (1,124 irreducible k-points) and 79 s (2,112 irreducible k-points) on 4 vCPUs (AMD EPYC).", "BoltzTraP2, band interpolation and search for valleys (10 atoms, 8 bands, 341 irreducible k-points): 18 s on 4 vCPUs (AMD EPYC).", "Together these used 9.8 vCPU-hours."]}}